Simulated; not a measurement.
{"molecule": "Mo(NtBu)(OH)2", "what": "The cross section and rate for the ionisation of (tert-butylimido)dihydroxomolybdenum by electrons, with its polarisability, in the gas", "formula": "C4H11MoNO2", "ligands": {"NtBu": "tert-butylimido", "OH": "hydroxo"}, "about": "Each species is calculated as one molecule in vacuum, in its lowest form found. Molecules are chosen to fill series, and some have never been made.", "series": ["The ions of M(NtBu)(OH)2, in the gas", "The ions of Mo(NtBu)X2, in the gas", "The ions of Mo(NtBu)ₙ(OH)2, in the gas", "The ions of Mo(NtBu)(OH)ₙ, in the gas"], "method": {"structure": "The lowest form found of the neutral, a singlet, from starts that the learned potential OrbMol-v2 proposed. It was relaxed in ωB97X-D3(BJ), in PySCF.", "cross_section": "The binary-encounter-Bethe (BEB) model of Kim and Rudd (Phys. Rev. A 50, 3954), a formula with no fitted constant, on the binding and kinetic energies of Hartree–Fock orbitals from PySCF 2.15.1. Those are in def2-TZVP. The level with the largest share (86%) of the orbital that ωB97X-D3(BJ)'s ion lacks is moved to ωB97M-V's vertical ionisation energy, as is any that lies above that, and the others keep Hartree–Fock's energies, which are often too deep. The rates depend strongly on those levels, so they're rougher than the peak. It's the total over all the ions that a collision gives, but leaves out excitation followed by autoionisation. Orbitals of like energies are listed together. Atoms beyond Ne have that basis uncontracted, and SBKJC core potentials, after Huo and Kim (Chem. Phys. Lett. 319, 576). Ionisation from those cores is left out.", "on_G₀W₀'s_levels": "The same sum, on ωB97X-D3(BJ)'s orbitals in that basis, with their binding energies from PySCF's G₀W₀ (density-fitted, by analytic continuation), and with no level moved. Each estimates a band of the photoelectron spectrum, without spin–orbit coupling, though beyond about 20 eV a real band often breaks up into satellites. Levels that DFT puts deeper than 40 eV only keep DFT's energies, and are marked so. A level's make-up is Löwdin's, in the free atoms' orbitals. Each spin has levels of its own, which only roughly stand for the ion's multiplets.", "dipole_and_polarisability": "ωB97M-V without its VV10 term, in PySCF, with all electrons in x2c-TZVPPall and diffuse functions. The polarisability is the electronic part alone, from the dipole in small static fields."}, "checks_against_measurements": ["On 1 measured peak cross section of a transition metal's compound, BEB on Hartree–Fock's levels is off by 0.30 Å² (2.0%), but that is too few to judge. BEB on G₀W₀'s levels is off by 9.7%.", "The rates, and the cross sections away from the peak, aren't checked.", "On 23 measured first photoelectron bands of transition metals' compounds (mostly closed shells), G₀W₀ is off by a mean of 0.25 eV (2.6%) and at most 0.7 eV, which passes the limit of 5% that was set beforehand. Their deeper levels aren't checked.", "On 16 measured polarisabilities (of hydrides, halides, three metallocenes and OsO4), ωB97M-V is off by a mean of 0.31 Å³ (3.6%), which passes the limit of 6% that was set beforehand, as do its trends. It had no case like this one, so this counts as unchecked."], "doubts": ["Some of these results are doubtful; see the notes after them."], "vertical_ionisation_energy_eV": {"ωB97M-V": 6.93, "PBE0-D3(BJ)": 6.68, "r²SCAN-D4": 6.54, "B2GP-PLYP-D3(BJ)": 6.85}, "Hartree–Fock_orbitals_[binding_eV,kinetic_eV,electrons]": [[9.1, 51.2, 2, "moved to the ionisation energy"], [10.7, 43.6, 4], [13.2, 56.3, 2], [13.3, 37.8, 4], [13.6, 46.3, 2], [13.6, 52.7, 2], [14.0, 28.4, 2], [14.3, 52.0, 2], [14.8, 51.6, 2], [14.9, 27.2, 4], [16.6, 27.2, 4], [17.1, 35.2, 2], [18.6, 52.8, 4], [20.1, 43.1, 2], [25.5, 34.8, 4], [26.7, 48.4, 2], [31.5, 42.9, 2], [35.0, 74.6, 4], [51.1, 50.9, 2], [52.4, 49.5, 4], [83.3, 33.0, 2], [305.7, 435.9, 8], [423.2, 602.0, 2], [558.9, 794.4, 4]], "BEB_cross_section_Å²": {"8 eV": 0.243, "10 eV": 0.697, "12 eV": 1.33, "15 eV": 2.89, "20 eV": 7.13, "30 eV": 13.6, "50 eV": 19.2, "70 eV": 20.7, "100 eV": 20.5, "200 eV": 16.7, "500 eV": 10.0, "1000 eV": 6.13}, "its_peak": {"eV": 80, "Å²": 20.8}, "BEB_rate_coefficient_for_Maxwellian_electrons_m³_per_s": {"kT = 2 eV": {"value": 9e-16, "with_the_methods'_highest_and_lowest_ionisation_energies": [9e-16, 1.1e-15]}, "kT = 3 eV": {"value": 5.1e-15, "with_the_methods'_highest_and_lowest_ionisation_energies": [5.1e-15, 5.8e-15]}, "kT = 5 eV": {"value": 2.8e-14, "with_the_methods'_highest_and_lowest_ionisation_energies": [2.8e-14, 3e-14]}, "kT = 10 eV": {"value": 1.4e-13, "with_the_methods'_highest_and_lowest_ionisation_energies": [1.4e-13, 1.4e-13]}}, "on_G₀W₀'s_levels": {"G₀W₀_levels_[binding_eV,kinetic_eV,electrons,make-up]": [[6.9, 42.6, 2, "68% Mo 4d, 22% Mo 5s"], [10.0, 46.3, 4, "49% N 2p"], [11.7, 63.5, 2, "97% O 2p"], [11.9, 52.4, 2, "70% O 2p"], [12.4, 34.2, 2, "61% C 2p, 27% H 1s"], [12.4, 52.5, 4, "55% O 2p"], [12.5, 38.2, 2, "44% C 2p, 22% H 1s"], [13.3, 29.2, 2, "57% C 2p, 41% H 1s"], [13.4, 48.9, 2, "50% O 2p"], [14.1, 27.8, 4, "57% C 2p, 34% H 1s"], [15.4, 28.1, 4, "65% C 2p, 24% H 1s"], [15.7, 36.8, 2, "46% C 2p"], [17.0, 54.5, 4, "64% O 2p"], [18.0, 44.5, 2, "24% C 2p, 20% H 1s"], [22.5, 35.6, 4, "47% C 2s, 32% H 1s"], [23.0, 48.9, 2, "32% N 2s, 25% C 2s"], [26.9, 43.5, 2, "46% C 2s, 23% N 2s"], [30.1, 75.6, 4, "75% O 2s"], [45.4, 50.8, 2, "99% Mo 4p", "DFT's"], [46.6, 49.6, 4, "94% Mo 4p", "DFT's"], [73.2, 33.2, 2, "96% Mo 4s", "DFT's"], [279.8, 435.5, 8, "99% C 1s", "DFT's"], [392.2, 601.3, 2, "100% N 1s", "DFT's"], [523.0, 793.8, 4, "100% O 1s", "DFT's"]], "BEB_cross_section_Å²": {"8 eV": 0.301, "10 eV": 0.835, "12 eV": 1.72, "15 eV": 4.21, "20 eV": 9.32, "30 eV": 16.5, "50 eV": 22.4, "70 eV": 23.8, "100 eV": 23.3, "200 eV": 18.7, "500 eV": 11.1, "1000 eV": 6.78}, "its_peak": {"eV": 76, "Å²": 23.8}, "BEB_rate_coefficient_for_Maxwellian_electrons_m³_per_s": {"kT = 2 eV": 1.2e-15, "kT = 3 eV": 6.8e-15, "kT = 5 eV": 3.6e-14, "kT = 10 eV": 1.7e-13}, "agreement": "Its first level, at 6.87 eV, is 1% below ωB97M-V's vertical ionisation energy without its spin–orbit shift. Its peak is 15% above that on Hartree–Fock's levels, and its rate at kT = 3 eV is 33% above theirs."}, "in_ωB97M-V": {"dipole_moment_D": 2.22, "mean_polarisability_Å³": 17.0}, "atoms_in_ωB97X-D3(BJ)_Å": "Mo 0.000 0.000 0.000; C 1.275 -0.633 -3.630; C 0.003 -1.125 -2.929; C -0.021 -2.657 -2.858; C -1.250 -0.592 -3.634; N 0.003 -0.606 -1.577; H 1.318 -1.013 -4.663; H 1.295 0.467 -3.661; H 2.169 -0.980 -3.090; H 0.860 -3.028 -2.313; H -0.926 -3.002 -2.334; H -0.017 -3.091 -3.870; H -1.241 0.508 -3.655; H -2.158 -0.917 -3.103; H -1.294 -0.964 -4.670; O 0.628 1.749 0.218; H 0.974 2.441 -0.350; O -0.631 -1.152 1.332; H -0.976 -2.047 1.373", "notes_on_the_results": {"doubts": ["The methods disagree on the spin of Mo(NtBu)(OH)2: the triplet is lower in PBE0-D3(BJ) and r²SCAN-D4, by up to 0.09 eV. The relaxed Mo(NtBu)(OH)2 is taken as the singlet in every method."]}, "run_times": ["ωB97X-D3(BJ) relaxations of a neutral species, with its vibrations, and its single points in four functionals and with spin–orbit coupling, and its ions at that structure, its Hartree–Fock orbitals and its dipole in small fields, in PySCF (19 atoms): 2,796 s on 8 vCPUs (AMD EPYC).", "ωB97X-D3(BJ) single points of a neutral and its cation, with the neutral's Hartree–Fock orbitals and G0W0 levels, in PySCF (19 atoms): 575 s on 8 vCPUs (AMD EPYC)."]}